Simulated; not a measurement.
{"formula": "Ag3TeSe", "space_group": "R32", "property": "Bader charges", "method": {"name": "r²SCAN, with Bader's analysis of the density", "program": "our DFT code", "known_error": "In our tests on over 100 crystals, our DFT code's and VASP's mean charges of an element differed by 0.01 e in the median, and by about 0.3 e at most, in perchlorates, where our DFT code's match a calculation with all the electrons."}, "notes": ["A Bader charge is not an oxidation state: in a salt it's usually smaller, and in an alloy it also counts how the atoms share the space.", "Our own script averages the atoms' charges, and gives any maximum of the density on a bond between two like atoms of a non-metal or metalloid to those atoms.", "Electrons between the atoms, as in an electride, count as an atom's unless the density has a maximum there.", "The values leave out spin–orbit coupling.", "The remaining notes are on the crystal's structure and ground state.", "r²SCAN puts Cu's and Ag's filled d levels too high, so such a compound's gap is typically 0.6 to 1.1 eV too narrow, and can close."], "structure": {"cell": {"a": 7.205, "c": 15.754}, "sites": [["Ag", "18f", 0.0256, 0.2572, 0.2467], ["Te", "6c", 0, 0, 0.0998], ["Se", "6c", 0, 0, 0.3782]], "relaxed_in": "r²SCAN", "starting_structure": "a calculated one from the Alexandria database"}, "values": {"mean_charges_e": {"Ag": 0.25, "Te": -0.2, "Se": -0.55}, "mean_basin_volumes_Å3": {"Ag": 20.0, "Te": 31.4, "Se": 26.8}}, "ground_state": {"method": "r²SCAN", "program": "our DFT code", "energy_above_hull_meV_per_atom": 40, "magnetic_order": "none"}, "run_times": {"this_property": ["Our DFT code, r²SCAN single point with Bader charges (10 atoms, 500 k-points): 48 s on 4 vCPUs (AMD EPYC)."]}}